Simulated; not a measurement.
{"formula": "Sc4Ru7Ge6", "space_group": "Im-3m", "property": "phonon spectrum", "method": {"name": "harmonic phonons by finite displacements in r²SCAN", "program": "The DFT code for the forces and phonopy 4.13 for the interpolation, with our own scripts for the force constants and sums", "known_error": "In our tests on crystals that r²SCAN makes metals without moments, the entropy at 298 K was typically 2% from the measured one and at worst 13% too low (13 crystals), the highest optical frequency at Γ, without any longitudinal shift, typically 4% and at worst 14% (14), and the zone's boundary wasn't tested."}, "notes": ["The force constants are from frozen waves at 3 distinct wavevectors, on a superlattice that is at least 14 Å across.", "The electrons are smeared by 0.15 eV, which weakens any anomaly that comes from the Fermi surface.", "The sums over the modes are given whether or not the crystal survives to each temperature, and leave out anharmonicity, thermal expansion and the electrons' part.", "The k-points can move a metal's low modes far: in our tests a denser mesh raised one by half in one metal, and made a large imaginary one real in another.", "An instability that the Fermi surface causes between the calculated wavevectors could be missed, as could a weak one to a uniform strain.", "The Debye temperature is that of a Debye spectrum with the same mean frequency, and can lie far from the usual one, which rests on the sound waves.", "The dispersion's lines are in the reciprocal axes of the conventional cell, and run from Γ up to the wave that doubles the primitive cell. A point with * is interpolated, which is least sure for the lowest branches, and can make a real mode imaginary."], "structure": {"cell": {"a": 8.11}, "sites": [["Sc", "8c", 0.25, 0.25, 0.25], ["Ru", "2a", 0, 0, 0], ["Ru", "12d", 0.25, 0, 0.5], ["Ge", "12e", 0.3104, 0, 0]], "relaxed_in": "r²SCAN", "starting_structure": "a calculated one from the Materials Project"}, "values": {"has_imaginary_modes": false, "highest_frequency_cm-1": 295, "optical_frequencies_at_gamma_cm-1": [83, 83, 83, 114, 114, 114, 128, 128, 128, 135, 135, 135, 143, 143, 143, 151, 151, 157, 157, 157, 172, 181, 181, 181, 196, 196, 196, 197, 197, 200, 200, 200, 201, 201, 201, 222, 229, 229, 229, 239, 239, 239, 245, 272, 272, 272, 279, 279], "frequencies_at_zone_boundary_cm-1": {"N": [67, 73, 82, 89, 97, 105, 109, 110, 113, 128, 128, 133, 134, 136, 139, 140, 141, 146, 146, 151, 151, 154, 157, 165, 166, 166, 167, 173, 182, 185, 191, 197, 198, 199, 207, 212, 220, 221, 222, 230, 231, 234, 238, 238, 245, 257, 258, 264, 266, 279, 284], "H": [82, 82, 82, 103, 103, 103, 105, 105, 105, 111, 111, 111, 132, 132, 132, 134, 134, 134, 156, 157, 157, 157, 162, 162, 162, 171, 171, 187, 194, 194, 194, 204, 204, 204, 207, 207, 225, 225, 225, 238, 238, 238, 240, 240, 240, 254, 254, 254, 258, 258, 295]}, "dispersion_cm-1": {"(ζ, 0, 0)": {"ζ = 0": [0, 0, 0, 83, 83, 83, 114, 114, 114, 128, 128, 128, 135, 135, 135, 143, 143, 143, 151, 151, 157, 157, 157, 172, 181, 181, 181, 196, 196, 196, 197, 197, 200, 200, 200, 201, 201, 201, 222, 229, 229, 229, 239, 239, 239, 245, 272, 272, 272, 279, 279], "ζ = 1/2*": [58, 58, 75, 75, 96, 113, 113, 116, 117, 123, 127, 132, 132, 132, 136, 143, 143, 148, 148, 149, 152, 152, 158, 161, 165, 166, 166, 178, 186, 186, 196, 197, 202, 206, 206, 210, 222, 222, 227, 230, 230, 231, 238, 238, 245, 246, 264, 265, 265, 273, 288], "ζ = 1": [82, 82, 82, 103, 103, 103, 105, 105, 105, 111, 111, 111, 132, 132, 132, 134, 134, 134, 156, 157, 157, 157, 162, 162, 162, 171, 171, 187, 194, 194, 194, 204, 204, 204, 207, 207, 225, 225, 225, 238, 238, 238, 240, 240, 240, 254, 254, 254, 258, 258, 295]}, "(ζ, ζ, 0)": {"ζ = 0": [0, 0, 0, 83, 83, 83, 114, 114, 114, 128, 128, 128, 135, 135, 135, 143, 143, 143, 151, 151, 157, 157, 157, 172, 181, 181, 181, 196, 196, 196, 197, 197, 200, 200, 200, 201, 201, 201, 222, 229, 229, 229, 239, 239, 239, 245, 272, 272, 272, 279, 279], "ζ = 1/4*": [44, 47, 76, 81, 81, 89, 112, 113, 117, 124, 130, 131, 136, 136, 138, 145, 146, 148, 149, 150, 150, 160, 161, 163, 171, 171, 174, 176, 182, 184, 189, 198, 198, 208, 209, 215, 215, 219, 221, 225, 227, 230, 232, 236, 247, 250, 267, 268, 268, 279, 282], "ζ = 1/2": [67, 73, 82, 89, 97, 105, 109, 110, 113, 128, 128, 133, 134, 136, 139, 140, 141, 146, 146, 151, 151, 154, 157, 165, 166, 166, 167, 173, 182, 185, 191, 197, 198, 199, 207, 212, 220, 221, 222, 230, 231, 234, 238, 238, 245, 257, 258, 264, 266, 279, 284]}, "(ζ, ζ, ζ)": {"ζ = 0": [0, 0, 0, 83, 83, 83, 114, 114, 114, 128, 128, 128, 135, 135, 135, 143, 143, 143, 151, 151, 157, 157, 157, 172, 181, 181, 181, 196, 196, 196, 197, 197, 200, 200, 200, 201, 201, 201, 222, 229, 229, 229, 239, 239, 239, 245, 272, 272, 272, 279, 279], "ζ = 1/2*": [85, 85, 85, 100, 100, 109, 109, 109, 109, 109, 109, 134, 134, 140, 145, 145, 145, 147, 147, 147, 151, 154, 154, 154, 163, 163, 163, 168, 193, 193, 193, 195, 195, 205, 205, 205, 223, 223, 223, 225, 225, 239, 239, 239, 241, 258, 258, 258, 279, 279, 279], "ζ = 1": [82, 82, 82, 103, 103, 103, 105, 105, 105, 111, 111, 111, 132, 132, 132, 134, 134, 134, 156, 157, 157, 157, 162, 162, 162, 171, 171, 187, 194, 194, 194, 204, 204, 204, 207, 207, 225, 225, 225, 238, 238, 238, 240, 240, 240, 254, 254, 254, 258, 258, 295]}}, "density_of_states": {"bin_width_cm-1": 20, "percent_of_modes": [0, 0, 1, 4, 5, 8, 12, 16, 9, 9, 9, 14, 5, 6, 2]}, "mean_frequency_cm-1": 175, "mean_frequency_by_element_cm-1": {"Sc": 174, "Ru": 164, "Ge": 188}, "debye_temperature_of_the_mean_frequency_K": 335, "widest_gap_cm-1": 0, "zero_point_energy_meV_per_atom": 32.5, "vibrational_free_energy_meV_per_atom": {"50 K": 32, "100 K": 29, "200 K": 12, "298 K": -16, "600 K": -144, "1000 K": -373}, "vibrational_entropy_J_per_K_mol_atoms": {"50 K": 2.3, "100 K": 9.5, "200 K": 22.5, "298 K": 31.6, "600 K": 48.4, "1000 K": 61.0}, "isochoric_heat_capacity_J_per_K_mol_atoms": {"50 K": 5.8, "100 K": 15.2, "200 K": 21.7, "298 K": 23.4, "600 K": 24.5, "1000 K": 24.8}, "isochoric_specific_heat_at_298_K_J_per_g_K": 0.301, "mean_on_site_force_constant_N_per_m": {"Sc": 86, "Ru": 181, "Ge": 165}, "rms_displacement_along_one_axis_at_298_K_Å": {"Sc": 0.089, "Ru": 0.067, "Ge": 0.07}, "rms_displacement_along_one_axis_at_0_K_Å": {"Sc": 0.049, "Ru": 0.034, "Ge": 0.038}}, "ground_state": {"method": "r²SCAN", "program": "dft", "energy_above_hull_meV_per_atom": 12, "magnetic_order": "none"}, "notes_on_the_results": {"notes": ["The zone's boundary is listed only where a wave doubles the cell. The softest mode there has 41% of its kinetic energy on Ge, 38% on Ru and 21% on Sc. Sc moves furthest.", "The spectrum has no gap wider than 6 cm⁻¹."]}, "run_times": {"this_property": ["r²SCAN single point (17 atoms, 432 k-points): 27 s on 4 vCPUs (AMD EPYC).", "r²SCAN single point, 18 runs: from 55 s (17 atoms, 432 k-points) to 5.0 min (34 atoms, 6×6×6 k-mesh) on 16 vCPUs, summing to 49 min.", "phonopy, phonon spectrum and thermal properties from given force constants (17 atoms): 2 s on 4 vCPUs (AMD EPYC).", "phonopy, phonon density of states from given force constants (17 atoms): 2 s on 4 vCPUs (AMD EPYC).", "phonopy, phonon dispersion from given force constants (17 atoms): 1 s on 4 vCPUs (AMD EPYC).", "Together these used 13 vCPU-hours."]}}